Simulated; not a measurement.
{"formula": "In2SeS", "space_group": "P3m1", "property": "Seebeck coefficient against doping and temperature", "of": {"carriers": "holes"}, "method": {"name": "Boltzmann equation at a constant relaxation time, on HSE06's bands with spin–orbit coupling, as our own script fitted them to its levels and r²SCAN's", "program": "The DFT code and BoltzTraP2 26.3.1", "known_error": "In our tests on 16 doped crystals with gaps under 1 eV in r²SCAN, it missed 66 measured coefficients by 20 μV/K in the median, and nine in ten by under 70. Our checks add no k-points between the lines that a note describes, so a value can occasionally be off by several times what they show, above all where many bands cross near an edge, as in a supercell."}, "notes": ["Each mass is that of one parabolic band with as many holes and the same conductivity or Seebeck coefficient.", "The values without an axis are for grains of all orientations side by side.", "While one sign of carrier conducts, the coefficient depends on how the relaxation time changes with energy, and not on its length. The second set of values has scattering in proportion to the density of states, which in doped crystals missed measurements by more, nearly always falling short, and sometimes had the wrong sign.", "The highest power factor is sought among the dopings of 10¹⁷ to 10²¹ per cm³ that give the coefficient the carriers' own sign, and leave the Fermi level within 0.5 eV of the gap.", "Doping only moves the Fermi level in the static crystal's bands, which is crude at 10²¹ per cm³. Phonon drag and polarons are left out, and whether the crystal can be so doped or so heated isn't calculated."], "caution": "Some of these results are doubtful; see the notes after them.", "values": {"net_doping_per_cm3": [1e+18, 1e+19, 1e+20, 1e+21], "seebeck_coefficient_microvolt_per_K": {"300 K": [482, 289, 122, 32], "600 K": [582, 384, 198, 62], "900 K": [622, 440, 248, 88]}, "seebeck_coefficient_with_scattering_by_density_of_states_microvolt_per_K": {"300 K": [410, 221, 78, 1], "600 K": [514, 318, 139, 13], "900 K": [458, 372, 183, 30]}, "seebeck_coefficient_by_axis_microvolt_per_K": {"a": {"300 K": [484, 290, 123, 38], "600 K": [586, 389, 203, 72], "900 K": [628, 448, 257, 100]}, "c": {"300 K": [481, 287, 119, 20], "600 K": [575, 378, 189, 39], "900 K": [612, 426, 232, 61]}}, "conductivity_over_relaxation_time_1e18_per_ohm_m_s": {"300 K": [0.044, 0.44, 4.1, 30], "600 K": [0.04, 0.4, 3.8, 28], "900 K": [0.036, 0.35, 3.4, 26]}, "conductivity_over_relaxation_time_by_axis_1e18_per_ohm_m_s": {"a": {"300 K": [0.039, 0.39, 3.8, 30], "600 K": [0.036, 0.36, 3.5, 28], "900 K": [0.034, 0.33, 3.2, 27]}, "c": {"300 K": [0.053, 0.52, 4.9, 30], "600 K": [0.046, 0.46, 4.4, 27], "900 K": [0.04, 0.39, 3.7, 23]}}, "undoped_seebeck_coefficient_microvolt_per_K": {"600 K": -455, "900 K": -324}, "undoped_seebeck_coefficient_with_scattering_by_density_of_states_microvolt_per_K": {"600 K": -861, "900 K": -576}, "undoped_seebeck_coefficient_by_axis_microvolt_per_K": {"a": {"600 K": -521, "900 K": -370}, "c": {"600 K": -303, "900 K": -212}}, "undoped_conductivity_over_relaxation_time_1e18_per_ohm_m_s": {"600 K": 0.00015, "900 K": 0.008}, "undoped_conductivity_over_relaxation_time_by_axis_1e18_per_ohm_m_s": {"a": {"600 K": 0.00015, "900 K": 0.0085}, "c": {"600 K": 0.00013, "900 K": 0.0071}}, "undoped_carriers_of_each_sign_per_cm3": {"600 K": 910000000000000.0, "900 K": 5.8e+16}, "fermi_level_below_the_valence_band_top_eV": {"300 K": [-0.07, -0.01, 0.08, 0.31], "600 K": [-0.21, -0.09, 0.05, 0.3], "900 K": [-0.38, -0.2, -0.01, 0.28]}, "conductivity_mass_in_electron_masses": {"300 K": [0.64, 0.65, 0.68, 0.95], "600 K": [0.71, 0.71, 0.74, 1.0], "900 K": [0.8, 0.8, 0.83, 1.1]}, "seebeck_mass_in_electron_masses": {"300 K": [0.92, 0.93, 0.99, 1.1], "600 K": [0.99, 0.99, 1.0, 1.1], "900 K": [1.0, 1.0, 1.0, 1.0]}, "highest_power_factor_over_relaxation_time_1e10_W_per_m_K2_s": {"300 K": 6.1, "600 K": 16, "900 K": 26}, "doping_at_that_power_factor_per_cm3": {"300 K": 9e+19, "600 K": 2e+20, "900 K": 3e+20}, "seebeck_coefficient_at_that_power_factor_microvolt_per_K": {"300 K": 129, "600 K": 143, "900 K": 155}, "gap_of_these_bands_eV": 1.04}, "structure": {"cell": {"a": 4.01, "c": 9.244}, "sites": [["In", "1a", 0, 0, 0], ["In", "1b", "1/3", "2/3", 0.4262], ["Se", "1a", 0, 0, 0.5609], ["S", "1b", "1/3", "2/3", 0.1664]], "relaxed_in": "r²SCAN+rVV10", "starting_structure": "a calculated one from the Alexandria database"}, "ground_state": {"method": "r²SCAN+rVV10", "program": "dft", "energy_above_hull_meV_per_atom": 159, "magnetic_order": "none"}, "notes_on_the_results": {"notes": ["The bands are r²SCAN's, corrected by a fit to HSE06's own levels at 52 k-points. Near the edges the fit misses a point that is left out of it by about 1 meV, on average.", "The bands have a gap of 1.04 eV, against a gap of 0.78 eV in r²SCAN with spin–orbit coupling.", "Within 0.3 eV of their top, the valence bands have maxima at K (2 valleys, in one spin–orbit branch) and at K (2 valleys, in one spin–orbit branch, 0.02 eV lower). Valleys with a barrier of under 15 meV between them count as one. Where the coupling parts the spins, a valley that is named for a point may lie beside it. Where two bands cross, the interpolation can make the crossing look like a valley.", "The sums count the calculated bands' states within 1.2 eV of the band edges, with BoltzTraP2's limit on the Fermi function's argument (fd._FD_XMAX) set to 60. For the second set, our script finds the mean squared velocity at each energy in bins of 0.005 meV, on up to eight randomly shifted k-meshes.", "BoltzTraP2 interpolated the bands from 343 k-points that symmetry leaves distinct, and misses further points near the edges by about 1 meV. The crystal's lattice planes lie up to 9.2 Å apart, so each k-point near a band edge was put on a line of 16 across the zone, at right angles to those planes. As a check, the sums were repeated with lines of half as many, and with a Fourier series that is smoother from one line to the next, each time with other random shifts. That changes the given tables of Seebeck coefficients and conductivities by 1% or less, with a coefficient's size taken as at least 86 μV/K and at most 500.", "The undoped crystal's own electrons and holes change the coefficient by 10 μV/K or more up to 10¹⁸ per cm³ at 900 K, and the second set's often at heavier doping and lower temperature too. Those values hang on the gap, and on giving electrons and holes the same relaxation time.", "The undoped values hang on the gap, and the coefficient above all on the assumption that electrons and holes have the same relaxation time. At 600 and 900 K they hold only for a perfect crystal, since a real one's defects can outnumber so few carriers. At 300 K so few carriers cross the gap that they aren't given.", "The remaining notes are on the crystal's structure and ground state.", "At its size, the gap in r²SCAN+rVV10 is typically 20 to 40% too narrow, by our tests, and can be under half the real one."]}, "run_times": {"this_property": ["r²SCAN single point, 2 runs (4 atoms): 5 s (72 k-points) and 9 s (324 k-points) on 4 vCPUs (AMD EPYC).", "r²SCAN single point with band energies, 2 runs (4 atoms, 243 k-points): 9 s (bands at 18 k-points) and 15 s (bands at 111 k-points) on 4 vCPUs (AMD EPYC).", "r²SCAN+SOC single point with band energies, 4 runs (4 atoms, 196 k-points): from 13 s (bands at 4 k-points) to 23 s (bands at 43 k-points) on 4 vCPUs (AMD EPYC), summing to 70 s.", "r²SCAN+SOC single point with band energies (4 atoms, 196 k-points, bands at 87 k-points): 12 s on 16 vCPUs (AMD EPYC).", "Gaussian-process model of a hybrid's correction to the bands, 3 runs: 2 s each on 4 vCPUs (AMD EPYC), summing to 6 s.", "HSE06+SOC single point with band energies, 2 runs (4 atoms, 75 k-points, light settings): 89 s (bands at 18 k-points) and 95 s (bands at 22 k-points) on 16 vCPUs (AMD EPYC).", "r²SCAN+SOC single point with band energies (4 atoms, 196 k-points, bands at 236 k-points): 41 s on 16 vCPUs (Intel Xeon).", "BoltzTraP2, band interpolation and Boltzmann transport, 3 runs (4 atoms, 4 bands): from 8 s (343 irreducible k-points) to 11 s (235 irreducible k-points) on 4 vCPUs (AMD EPYC), summing to 28 s.", "BoltzTraP2, band interpolation and search for valleys (4 atoms, 4 bands, 113 irreducible k-points): 3 s on 4 vCPUs (AMD EPYC).", "Together these used 73 vCPU-minutes."]}}